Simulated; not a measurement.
{"formula": "CsLaCdTe3", "space_group": "Cmcm", "property": "spin–orbit splittings at the band edges", "method": {"name": "r²SCAN with spin–orbit coupling", "program": "dft", "known_error": "In our tests on 11 semiconductors with no atom heavier than tellurium, r²SCAN's split-off energies were typically 5% under the measured ones (in Carrier and Wei, arXiv:cond-mat/0403409), while its gaps are usually too narrow, and its spin splittings have had only one test against measurement (Sakano et al., arXiv:1205.3005)."}, "notes": ["The bands, and so the gap, were made self-consistent with spin–orbit coupling, with no atom moved.", "The crystal has an inversion, which with time reversal keeps every level twofold, so no band's spins are split.", "Coordinates of k are in the reciprocal axes of the conventional cell.", "The remaining notes are on the crystal's structure and ground state.", "The gap in r²SCAN+rVV10 is typically 20 to 30% too narrow, by our tests.", "With spin–orbit coupling a gap in r²SCAN+rVV10 is usually too narrow, so it needn't be nearer the real one than the gap without."], "caution": "Some of these results are doubtful; see the notes after them.", "values": {"r²SCAN_gap_without_the_coupling_eV": 2.14, "r²SCAN_gap_with_the_coupling_eV": 1.92, "valence_top_at": "Γ", "conduction_bottom_at": "zone-boundary point k = (0, 1, 0)", "valence_spin_splitting_meV": 0, "valence_spin_splitting_coefficient_α_eV_Å": 0, "conduction_spin_splitting_meV": 0, "conduction_spin_splitting_coefficient_α_eV_Å": 0}, "structure": {"cell": {"a": 4.661, "b": 16.607, "c": 12.196}, "sites": [["Cs", "4c", 0, 0.2535, 0.25], ["La", "4a", 0, 0, 0], ["Cd", "4c", 0, 0.5397, 0.25], ["Te", "4c", 0, 0.9351, 0.25], ["Te", "8f", 0, 0.3706, 0.5549]], "relaxed_in": "r²SCAN+rVV10", "starting_structure": "a measured one from the Crystallography Open Database"}, "ground_state": {"method": "r²SCAN+rVV10", "program": "dft", "energy_above_hull_meV_per_atom": 0, "magnetic_order": "none"}, "notes_on_the_results": {"notes": ["Without the coupling, the valence edge at Γ has three levels within 145 meV. With it, the second pair of levels there lies 104 meV lower than the first, and the third 229 meV lower. The closest fit to one threefold level has a split-off energy of 147 meV. That doesn't count as a value, since without the coupling another level lies only 4.4 meV beyond them, and may be among those pairs.", "Without the coupling, the conduction edge isn't a threefold level that lies clear of the other bands, so it gets no split-off energy."]}, "run_times": {"this_property": ["r²SCAN single point, 2 runs (12 atoms): 14 s (24 k-points) and 25 s (96 k-points) on 4 vCPUs (AMD EPYC).", "r²SCAN single point with band energies (12 atoms, 24 k-points, bands at 48 k-points): 11 s on 16 vCPUs (AMD EPYC).", "r²SCAN single point with band energies (12 atoms, 24 k-points, bands at 8 k-points): 17 s on 4 vCPUs (AMD EPYC).", "r²SCAN+SOC single point with band energies (12 atoms, 24 k-points, with a search for the band edges over many further k-points): 32 s on 16 vCPUs (AMD EPYC).", "Together these used 15 vCPU-minutes."]}}